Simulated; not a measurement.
{"formula": "Sr2FeTiO6", "space_group": "Fm-3m", "property": "magnetic ground state among collinear orders", "method": {"name": "r²SCAN+U (U = 2.5 eV on Fe and 1.4 eV on Ti)", "program": "dft", "known_error": "On oxides and halides with a U in our tests, it told rightly whether a magnet has a net moment or is an antiferromagnet in 158 of 184, missed measured ordered moments by 0.3 μB on average, and gave an order to 10 of 11 that really have none. Its competing phases and elements may have used any of our builds. Put on one zero, their energies agreed within 0.13 meV per atom in nine of ten, but about one magnetic run in fifty ended in another state."}, "notes": ["The moments are spins alone, and a site's is that within a sphere whose radius is about 0.4 of its atom's shortest bond."], "caution": "Some of these results are doubtful; see the notes after them.", "values": {"magnetic_order": "antiferromagnetic", "kind_of_order_is_decided_in_this_method": true, "net_moment_μB_per_formula_unit": 0.0, "site_moments_μB": {"Fe": [3.55, -3.55]}, "list_of_orders": [{"order": "the ground state's order (spins opposed in 2/3 of the Fe–Fe pairs at 5.49 Å)", "energy_meV_per_magnetic_atom": -15.3}, {"order": "parallel spins", "energy_meV_per_magnetic_atom": 0}, {"order": "spins opposed in half of the Fe–Fe pairs at 5.49 Å", "energy_meV_per_magnetic_atom": 262}, {"order": "no moments", "energy_meV_per_magnetic_atom": 2197}]}, "structure": {"cell": {"a": 7.771}, "sites": [["Sr", "8c", 0.25, 0.25, 0.25], ["Fe", "4a", 0, 0, 0], ["Ti", "4b", 0.5, 0.5, 0.5], ["O", "24e", 0.2495, 0, 0]], "relaxed_in": "r²SCAN+U (U = 2.5 eV on Fe and 1.4 eV on Ti)", "starting_structure": "a calculated one from the Materials Project"}, "ground_state": {"method": "r²SCAN+U", "program": "dft", "energy_above_hull_meV_per_atom": 36}, "notes_on_the_results": {"notes": ["By their coarse meshes of k-points, the list's energies can be several meV off.", "Another structure of this formula, one from the Materials Project in space group P4/mmm, lies 26 meV per atom below the crystal.", "Spins are opposed in 2/3 of the Fe–Fe pairs at 5.49 Å and in none at 7.77 Å. The spins form alternating (100) layers, 3.9 Å apart.", "This is the lowest state found from four collinear starts. The list's distances and energies, per Fe, are from rougher runs with fewer k-points, on the structure relaxed from parallel spins. With the full k-points, and relaxed only where that promised a gain, this state lies 15.7 meV per Fe below parallel spins. Relaxing this order promised next to no gain, so its structure is the one to which the parallel start relaxed.", "The Fe ions lie on a symmetry axis and, by a rough count from the net moment, may have their d level partly filled, and no run started from a Jahn–Teller distortion that alternates from ion to ion. So r²SCAN+U could have missed a gap that needs such a distortion, or an order of the orbitals or charges.", "The electrons with a U may settle in several states, and this is the lowest that a search found in this cell.", "The crystal comes out as a metal with its U, which suits insulators: a U favours moments, and an order of charges or orbitals that would open a gap can be missed."]}}